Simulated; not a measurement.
{"molecule": "W(CO)4(OH2)", "what": "How aquatetracarbonyltungsten ionises, takes up an electron and breaks into ions, in the gas", "formula": "C4H2O5W", "ligands": {"CO": "carbonyl", "OH2": "aqua"}, "about": "Each species is calculated as one molecule in vacuum, in its lowest form found. Molecules are chosen to fill series, and some have never been made.", "series": ["The ions of M(CO)4(OH2), in the gas", "The ions of W(CO)4L (L neutral), in the gas", "Ions by the loss of CO from M(CO)4(OH2), in the gas", "Ions by the loss of CO from W(CO)4L (L neutral), in the gas", "Ions by the loss of OH2 from M(CO)4(OH2), in the gas", "Ions by the loss of L from W(CO)4L (L neutral), in the gas"], "method": {"program": "PySCF 2.15.1, with density fitting. Our own code converges most of its orbitals, by direct minimisation, moves the atoms, and does some of its sums in a faster order.", "structures": "Relaxed in ωB97X-D3(BJ) and def2-TZVP (def2-SVP on C and H past 12 atoms), with core potentials beyond Kr, and with diffuse s and p functions for an anion. Differences of its forces gave the harmonic vibrations. Hirshfeld's charges and spins rest on spherical, spin-restricted Hartree–Fock atoms in their ground configurations, with fractional fillings.", "search": "A neutral's shapes, conformers and spins were searched with the learned potential OrbMol-v2, and then with DFT. Each ion was relaxed in its likely spins, first in def2-SVP, from the neutral's structure, from forms that the potential proposed and, with up to 8 atoms, from stretched and bent ones. It's the lowest form that any start reached, even if its bonds changed. Other isomers weren't searched for, and may lie lower.", "energies": "Differences of single points on those structures, with all electrons and scalar relativity (X2C), in x2c-TZVPPall with diffuse s, p and d functions (on H, x2c-TZVPall with a diffuse s). Each electronic state is the lowest found in ωB97X-D3(BJ), and the other methods start from it. Open shells are unrestricted, and so is a singlet where that was found to lower it. The main method is ωB97M-V, whose VV10 term is added after convergence, and B2GP-PLYP is a double hybrid. Each species has the spin that is lowest in ωB97M-V, unless all three other functionals put another lower. PBE0, and r²SCAN more so, tend to spread a hole or an extra electron too widely, which makes such ions too stable. An anion counts only if it holds its electron, in ωB97M-V and at its own structure, since the energy of one that doesn't depends on the basis.", "shared_terms": "Every method's value includes the same spin–orbit shift, from two-component X2C with Boettger's screening, in a split-valence basis, with 30% exact and 70% non-collinear Slater exchange, whose spin part is scaled where a transition metal's spin would otherwise change. In tests that scaling itself lowered a state by up to 0.14 eV (2% of an ionisation energy), and which states had it isn't recorded. The shift can also miss much of a degenerate level's lowering, which matters most in small radicals of heavy metals. Adiabatic values and thresholds are for 0 K, with the same unscaled zero-point energies. Vertical ones have none. An affinity is positive where the anion lies below the neutral.", "neutrals_whose_search_was_refined_in_PBE0-D3(BJ)_in_dft": ["W(CO)4(OH2)", "CO", "W(CO)4", "H2O"]}, "checks_against_measurements": ["On 24 measured vertical ionisation energies of transition metals' compounds (d⁰ and d¹⁰ halides and oxides, metallocenes and two carbonyls), ωB97M-V is off by a mean of 0.22 eV (2.3%), which passes the limit of 5% that was set beforehand, as do its trends. It had no case like this one, so this counts as unchecked.", "On 23 measured adiabatic ionisation energies of transition metals' compounds (small oxides, carbonyls, Cp compounds and three monofluorides), ωB97M-V is off by a mean of 0.22 eV (2.9%), which passes the limit of 5% that was set beforehand, as do its trends. It had no case like this one, so this counts as unchecked.", "On 36 measured adiabatic electron affinities of transition metals' compounds (mostly oxides and carbonyls, with only two halides), ωB97M-V is off by a mean of 0.20 eV (9.8%), which passes the limit of 12% that was set beforehand, as do its trends. It had no case like this one, so this counts as unchecked.", "On 14 measured vertical detachment energies (two thirds of them of metal halides' closed-shell anions), ωB97M-V is off by a mean of 0.13 eV (2.7%), but that is too few to judge. It gave no value for 1 more. Its mean signed error is -2.0%, and its largest is 0.22 eV. Its differences between related molecules are 17% off, and 5 of the 5 that are clearly not zero have the right sign. The other methods' mean errors are PBE0-D3(BJ) 11.1% on 14, r²SCAN-D4 15.0% on 14, B2GP-PLYP-D3(BJ) 5.4% on 14, CCSD(T) 1.2% on 14.", "On 16 measured thresholds of dissociative ionisation (of halomethanes, three hydrides and three carbonyls), ωB97M-V is off by a mean of 0.25 eV (2.1%), which passes the limit of 3% that was set beforehand, as do its trends. It had no case like this one, so this counts as unchecked.", "Vertical affinities and the other thresholds have no check of their own."], "check_of_the_search": "120 of these molecules, of up to 25 atoms, were drawn at random and calculated again from other starts, with twice the search. Of 63 main-group ones, 59 kept their ionisation energies and adiabatic affinity within 0.05 eV (about 0.5% of an ionisation energy), and in 1 a value changed by over 0.2 eV or only one search found the ion. Of 57 with a transition metal, 54 kept their ionisation energies and adiabatic affinity within 0.05 eV (about 0.5% of an ionisation energy), and in none a value changed by over 0.2 eV or only one search found the ion.", "check_in_a_second_code": "Psi4 1.11 repeated ωB97M-V's single points for 56 small molecules drawn at random, from its own first guess and with no search for the electronic state. Of 99 adiabatic ionisation energies and affinities, 88 agree within 0.02 eV (about 0.2% of an ionisation energy, or 1% of an affinity), and 9 differ by over 0.1 eV. In 8 of those Psi4's total energies are the higher, as they would be if it stopped in a higher state. The median difference is 0.3 meV. ", "doubts": ["Some of these results are doubtful; see the notes after them."], "ionisation": {"vertical_ionisation_energy": {"eV": {"ωB97M-V": 7.35, "PBE0-D3(BJ)": 7.61, "r²SCAN-D4": 7.68, "B2GP-PLYP-D3(BJ)": 7.71}, "agreement": "They agree on its sign, and span 0.36 eV (5% of ωB97M-V's).", "of_which_eV": {"spin–orbit": -0.04}}, "adiabatic_ionisation_energy": {"eV": {"ωB97M-V": 7.13, "PBE0-D3(BJ)": 7.48, "r²SCAN-D4": 7.61, "B2GP-PLYP-D3(BJ)": 7.59}, "agreement": "They agree on its sign, and span 0.48 eV (7% of ωB97M-V's).", "of_which_eV": {"zero-point": 0.0, "spin–orbit": -0.01}}, "the_ion's_relaxation_from_the_neutral's_structure_in_ωB97M-V_eV": -0.25, "the_orbital_that_is_emptied_in_ωB97M-V": {"percent_on": {"W 5d": 55, "O 2p": 24, "C 2p": 15}, "rms_radius_Å": 1.8, "without_that_electron_it_is_a": "doublet"}}, "attachment": {"vertical_electron_affinity": {"eV": {"ωB97M-V": 0.74, "PBE0-D3(BJ)": 1.0, "r²SCAN-D4": 1.06, "B2GP-PLYP-D3(BJ)": 0.88}, "agreement": "They agree on its sign, and span 0.32 eV (43% of ωB97M-V's).", "of_which_eV": {"spin–orbit": 0.03}}, "adiabatic_electron_affinity": {"eV": {"ωB97M-V": 1.19, "PBE0-D3(BJ)": 1.37, "r²SCAN-D4": 1.51, "B2GP-PLYP-D3(BJ)": 1.24}, "agreement": "They agree on its sign, and span 0.32 eV (27% of ωB97M-V's).", "of_which_eV": {"zero-point": 0.06, "spin–orbit": 0.01}}, "anion's_vertical_detachment_energy": {"eV": {"ωB97M-V": 1.68, "PBE0-D3(BJ)": 1.8, "r²SCAN-D4": 1.81, "B2GP-PLYP-D3(BJ)": 1.67}, "agreement": "They agree on its sign, and span 0.14 eV (8% of ωB97M-V's).", "of_which_eV": {"spin–orbit": 0.0}}, "the_ion's_relaxation_from_the_neutral's_structure_in_ωB97M-V_eV": -0.41, "the_extra_electron's_orbital_in_the_relaxed_anion_in_ωB97M-V": {"percent_on": {"C 2p": 42, "W 5d": 24, "O 2p": 17, "W 6s": 4, "beyond the free atoms' filled and partly filled shells": 9}, "rms_radius_Å": 2.2, "without_that_electron_it_is_a": "singlet"}}, "breaking": {"a_threshold_is": "The least energy that an electron has to bring, for two parts at rest in their lowest forms. An ion can appear later than that, since no barrier or rate of breaking is calculated, and attachment happens only at the molecule's resonances, which aren't calculated either. A negative threshold means that the step gives out energy. To break a bond into neutrals or an ion pair, an electron usually has to excite the molecule first, which can take several eV more than the energy given. Only the breaks that are listed were calculated, and another, such as one within a ligand or the loss of H2 or HX, may need less.", "breaks": [{"parts": [{"species": "W(CO)3(OH2)", "name": "aquatricarbonyltungsten", "spins": {"W(CO)3(OH2)": "singlet"}, "notes": ["Its ions weren't calculated here."]}, {"species": "CO", "name": "carbon monoxide", "spins": {"CO": "singlet", "CO⁺": "doublet"}, "in_ωB97M-V_eV": {"adiabatic ionisation energy": 14.21}, "notes": ["No form of CO⁻ was found that holds its electron and lies less than 1 eV above CO, in ωB97X-D3(BJ) and without zero-point energy."]}], "thresholds": [{"bond dissociation energy at 0 K": "W(CO)4(OH2) → W(CO)3(OH2) + CO", "eV": {"ωB97M-V": 1.77, "PBE0-D3(BJ)": 2.0, "r²SCAN-D4": 2.09, "B2GP-PLYP-D3(BJ)": 1.95}, "agreement": "They agree on its sign, and span 0.32 eV (18% of ωB97M-V's).", "of_which_eV": {"zero-point": -0.09, "spin–orbit": -0.01}}, {"dissociative ionisation": "e⁻ + W(CO)4(OH2) → W(CO)3(OH2) + CO⁺ + 2 e⁻", "eV": {"ωB97M-V": 15.99, "PBE0-D3(BJ)": 15.98, "r²SCAN-D4": 15.92, "B2GP-PLYP-D3(BJ)": 15.98}, "agreement": "They agree on its sign, and span 0.07 eV (0% of ωB97M-V's).", "of_which_eV": {"zero-point": -0.09, "spin–orbit": -0.01}, "dissociation_energy_of_W(CO)4(OH2)⁺_into_these_in_ωB97M-V_eV": 8.85}]}, {"parts": [{"species": "W(CO)4", "name": "tetracarbonyltungsten", "spins": {"W(CO)4": "singlet", "W(CO)4⁺": "doublet", "W(CO)4⁻": "doublet"}, "in_ωB97M-V_eV": {"adiabatic ionisation energy": 7.83, "adiabatic electron affinity": 1.85}}, {"species": "H2O", "name": "water", "spins": {"H2O": "singlet", "H2O⁺": "doublet"}, "in_ωB97M-V_eV": {"adiabatic ionisation energy": 12.48}, "notes": ["No form of H2O⁻ was found that holds its electron and lies less than 1 eV above H2O, in ωB97X-D3(BJ) and without zero-point energy."]}], "thresholds": [{"bond dissociation energy at 0 K": "W(CO)4(OH2) → W(CO)4 + H2O", "eV": {"ωB97M-V": 1.15, "PBE0-D3(BJ)": 1.13, "r²SCAN-D4": 1.17, "B2GP-PLYP-D3(BJ)": 1.21}, "agreement": "They agree on its sign, and span 0.08 eV (7% of ωB97M-V's).", "of_which_eV": {"zero-point": -0.1, "spin–orbit": -0.01}}, {"dissociative ionisation": "e⁻ + W(CO)4(OH2) → W(CO)4⁺ + H2O + 2 e⁻", "eV": {"ωB97M-V": 8.99, "PBE0-D3(BJ)": 9.36, "r²SCAN-D4": 9.54, "B2GP-PLYP-D3(BJ)": 9.52}, "agreement": "They agree on its sign, and span 0.55 eV (6% of ωB97M-V's).", "of_which_eV": {"zero-point": -0.12, "spin–orbit": -0.04}, "dissociation_energy_of_W(CO)4(OH2)⁺_into_these_in_ωB97M-V_eV": 1.85}, {"dissociative ionisation": "e⁻ + W(CO)4(OH2) → W(CO)4 + H2O⁺ + 2 e⁻", "eV": {"ωB97M-V": 13.63, "PBE0-D3(BJ)": 13.54, "r²SCAN-D4": 13.53, "B2GP-PLYP-D3(BJ)": 13.69}, "agreement": "They agree on its sign, and span 0.16 eV (1% of ωB97M-V's).", "of_which_eV": {"zero-point": -0.18, "spin–orbit": -0.01}, "dissociation_energy_of_W(CO)4(OH2)⁺_into_these_in_ωB97M-V_eV": 6.5}, {"dissociative attachment": "e⁻ + W(CO)4(OH2) → W(CO)4⁻ + H2O", "eV": {"ωB97M-V": -0.7, "PBE0-D3(BJ)": -0.9, "r²SCAN-D4": -0.98, "B2GP-PLYP-D3(BJ)": -0.77}, "agreement": "They agree on its sign, and span 0.28 eV (40% of ωB97M-V's).", "of_which_eV": {"zero-point": -0.14, "spin–orbit": -0.03}, "dissociation_energy_of_W(CO)4(OH2)⁻_into_these_in_ωB97M-V_eV": 0.49}, {"ion pair": "e⁻ + W(CO)4(OH2) → W(CO)4⁻ + H2O⁺ + e⁻", "eV": {"ωB97M-V": 11.78, "PBE0-D3(BJ)": 11.51, "r²SCAN-D4": 11.38, "B2GP-PLYP-D3(BJ)": 11.71}, "agreement": "They agree on its sign, and span 0.40 eV (3% of ωB97M-V's).", "of_which_eV": {"zero-point": -0.21, "spin–orbit": -0.03}}]}], "notes": ["Some or all of the channels that give an ion of W(CO)3(OH2) are missing here, and they may need much less than those given."]}, "structures": [{"species": "W(CO)4(OH2)", "spin": "singlet", "in_ωB97X-D3(BJ)": {"parts": [{"part": "W", "count": 1, "Hirshfeld_charge_e": 0.13}, {"part": "CO", "count": 2, "distances_Å": {"W–C": 2.04}, "Hirshfeld_charge_e": -0.08}, {"part": "CO", "count": 2, "distances_Å": {"W–C": 1.945}, "Hirshfeld_charge_e": -0.14}, {"part": "OH2", "count": 1, "distances_Å": {"W–O": 2.243}, "Hirshfeld_charge_e": 0.3}], "angles_degrees": {"C–W–C": [85, 86, 87, 170], "C–W–O": [95, 135, 140]}, "zero_point_energy_eV": 1.599, "atoms_Å": "W 0.000 0.000 0.000; C 0.271 1.598 -1.238; O 0.484 2.554 -1.831; C -0.110 -1.406 1.474; O -0.109 -2.108 2.378; C -0.504 1.293 1.363; O -0.841 2.055 2.161; C 1.820 0.312 0.601; O 2.914 0.471 0.932; O -0.951 -1.293 -1.567; H -1.216 -2.209 -1.447; H -1.073 -1.049 -2.489"}}, {"species": "W(CO)4(OH2)⁺", "spin": "doublet", "⟨S²⟩_in_ωB97M-V": 0.76, "spins_relaxed": ["doublet", "quartet"], "starts_relaxed": {"by the learned potential": 50, "by DFT": 5}, "in_ωB97X-D3(BJ)": {"parts": [{"part": "W", "count": 1, "Hirshfeld_charge_e": 0.34, "Hirshfeld_spin": 0.64}, {"part": "CO", "count": 2, "distances_Å": {"W–C": 2.071}, "Hirshfeld_charge_e": 0.06, "Hirshfeld_spin": 0.01}, {"part": "CO", "count": 2, "distances_Å": {"W–C": 2.013}, "Hirshfeld_charge_e": 0.09, "Hirshfeld_spin": 0.17}, {"part": "OH2", "count": 1, "distances_Å": {"W–O": 2.178}, "Hirshfeld_charge_e": 0.36, "Hirshfeld_spin": 0.01}], "angles_degrees": {"C–W–C": [85, 89, 90, 179], "C–W–O": [91, 137]}, "zero_point_energy_eV": 1.599, "atoms_Å": "W 0.000 0.000 0.000; C 0.115 1.592 -1.319; O 0.204 2.494 -1.995; C -0.099 -1.567 1.351; O -0.129 -2.387 2.129; C -0.566 1.270 1.455; O -0.918 1.980 2.266; C 1.878 0.391 0.610; O 2.947 0.591 0.929; O -0.969 -1.220 -1.522; H -1.260 -2.134 -1.412; H -1.180 -0.938 -2.421"}}, {"species": "W(CO)4(OH2)⁻", "spin": "doublet", "⟨S²⟩_in_ωB97M-V": 0.77, "spins_relaxed": ["doublet", "quartet"], "starts_relaxed": {"by the learned potential": 25, "by DFT": 3}, "in_ωB97X-D3(BJ)": {"parts": [{"part": "W", "count": 1, "Hirshfeld_charge_e": -0.06, "Hirshfeld_spin": 0.4}, {"part": "CO", "count": 2, "distances_Å": {"W–C": 2.028}, "Hirshfeld_charge_e": -0.27, "Hirshfeld_spin": 0.29}, {"part": "CO", "count": 1, "distances_Å": {"W–C": 1.939}, "Hirshfeld_charge_e": -0.26, "Hirshfeld_spin": 0.04}, {"part": "CO", "count": 1, "distances_Å": {"W–C": 1.93}, "Hirshfeld_charge_e": -0.31, "Hirshfeld_spin": -0.04}, {"part": "OH2", "count": 1, "distances_Å": {"W–O": 2.433}, "Hirshfeld_charge_e": 0.17, "Hirshfeld_spin": 0.02}], "angles_degrees": {"C–W–C": [86, 90, 98, 163], "C–W–O": [90, 95, 179]}, "zero_point_energy_eV": 1.543, "atoms_Å": "W 0.000 0.000 0.000; C -0.100 1.506 -1.354; O -0.159 2.395 -2.107; C -0.481 -1.460 1.323; O -0.760 -2.277 2.106; C 0.032 1.296 1.442; O 0.081 2.074 2.311; C 1.918 -0.067 0.200; O 3.080 -0.069 0.363; O -0.073 -1.623 -1.811; H 0.434 -2.272 -1.308; H 0.584 -1.142 -2.328"}}], "notes_on_the_results": {"doubts": ["ωB97M-V lies 0.37 eV outside the other functionals' range for e⁻ + W(CO)4(OH2) → W(CO)4⁺ + H2O + 2 e⁻ (and over 0.3 eV for the adiabatic ionisation energy), so the main value is unsure. In smaller compounds of transition metals where it did so, CCSD(T) usually lay towards the others."]}, "run_times": ["ωB97X-D3(BJ) relaxations of a neutral species, with its vibrations, and its single points in four functionals and with spin–orbit coupling, and its ions at that structure, its Hartree–Fock orbitals and its dipole in small fields, in PySCF, 2 runs (9 to 12 atoms): 1,508 to 2,085 s each on 8 vCPUs (AMD EPYC).", "search over the ions' shapes, conformers and spins, with the learned potential OrbMol-v2, 3 runs (3 to 12 atoms): 15 to 83 s each on 4 vCPUs (AMD EPYC).", "ωB97X-D3(BJ) relaxations of a cation, with its vibrations, and its single points in four functionals and with spin–orbit coupling, in PySCF, 2 runs (9 to 12 atoms): 2,378 to 3,215 s each on 8 vCPUs (AMD EPYC).", "ωB97X-D3(BJ) relaxations of an anion, with its vibrations, and its single points in four functionals and with spin–orbit coupling, in PySCF, 2 runs (9 to 12 atoms): 2,426 to 3,618 s each on 8 vCPUs (AMD EPYC, Intel Xeon).", "search over shapes, conformers and spins, with the learned potential OrbMol-v2 (10 atoms): 64 s on 4 vCPUs (AMD EPYC).", "ωB97X-D3(BJ) relaxations of a neutral species, with its vibrations, and its single points in four functionals and with spin–orbit coupling, in PySCF (10 atoms): 930 s on 8 vCPUs (AMD EPYC).", "ωB97X-D3(BJ) relaxations of a neutral species, with its vibrations, and its single points in four functionals and with spin–orbit coupling, and its ions at that structure, its Hartree–Fock orbitals and its dipole in small fields, in PySCF, 2 runs (2 to 3 atoms): 21 to 22 s each on 4 vCPUs (AMD EPYC).", "ωB97X-D3(BJ) relaxations of a cation, with its vibrations, and its single points in four functionals and with spin–orbit coupling, in PySCF, 2 runs (2 to 3 atoms): 21 to 26 s each on 4 vCPUs (AMD EPYC).", "ωB97X-D3(BJ) relaxations of an anion, in PySCF, 2 runs (2 to 3 atoms): 13 to 14 s each on 4 vCPUs (AMD EPYC)."]}